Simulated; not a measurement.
{"series": "Core levels after adsorption of H2S on bare silicides and aluminides", "what_changes": "the compound", "about": "These values are gathered from the members' own records, and the series may have further members that aren't given here. A pair of members is compared in the methods that have both. The methods disagree on it if two put it in opposite orders, each by more than any stated margin, and it's otherwise too close to tell if one is within that margin. Signs are counted likewise. A percentage is null where the mean size is within the margin. Agreement between methods doesn't show that they're right.", "quantities": [{"quantity": "S 2p3/2 binding energy from the Fermi level, in eV", "methods_and_checks": ["Plane-wave PAW DFT in VASP 6.6.1, as the difference of total energies with and without a core hole, corrected on a surface for the hole's periodic images. Each functional takes the same structure, which r²SCAN+rVV10 in our DFT code relaxed, mostly from a learned potential's proposal. Each element's binding energies are tied to one measured line, so the functionals' agreement on their size shows little, and it's their changes between members that test them. The runs have a frozen core, and on our test molecules r²SCAN's 2p shifts of Al, Si, P and S were on average 6 to 7% larger than all-electron PySCF's, by up to 0.6 eV, and some metals' were off by as large a share or more. A small shift whose initial- and final-state parts nearly cancel can be off by a larger one. A member with unlike atoms of an element gives the sort that its note names. Unless the quantity names an element, that atom can be of another element from one member to the next, as the one that binds comes first. Outside metals each face has its own zero, its vacuum level, so a change of binding energy between faces includes that of their potentials, and spectra wouldn't show it as it stands. Members can differ in their site and coverage, and their own records have the known errors."], "members": [{"member": "bare C54-TiSi₂(001)", "note": "2p3/2 of S in H2S, bonded to 2 H, and to Ti of the surface; its sort is unchecked against measurements", "r²SCAN": 164.34, "RPBE": 164.23, "PBEsol": 164.23}, {"member": "bare CoSi₂(111), ending in a Si–Co–Si trilayer", "note": "2p3/2 of S in H2S, bonded to 2 H, and to Co of the surface; its sort is unchecked against measurements", "r²SCAN": 163.87, "RPBE": 163.86, "PBEsol": 163.85}, {"member": "bare NiSi(010), in the setting Pnma, whose b is the shortest axis", "note": "2p3/2 of S in H2S, bonded to 2 H, and to 2 Ni of the surface; its sort is unchecked against measurements", "r²SCAN": 164.38, "RPBE": 164.31, "PBEsol": 164.32}, {"member": "bare NiAl(110)", "note": "2p3/2 of S in H2S, bonded to 2 H, and to Ni of the surface; its sort is unchecked against measurements", "r²SCAN": 164.01, "RPBE": 163.95, "PBEsol": 163.94}, {"member": "bare RuAl(110)", "note": "2p3/2 of S in H2S, bonded to 2 H, and to 2 Ru of the surface; its sort is unchecked against measurements", "r²SCAN": 164.29, "RPBE": 164.23, "PBEsol": 164.23}], "agreement": {"margin": 0.1, "all methods": {"on_each_member's_sign": {"agree": 5, "disagree": 0}, "on_each_pair's_order": {"agree": 6, "disagree": 0, "too_close_to_tell": 4}}, "RPBE against r²SCAN": {"on_each_member's_sign": {"agree": 5, "disagree": 0}, "on_each_pair's_order": {"agree": 6, "disagree": 0, "too_close_to_tell": 4}, "mean_difference": -0.062, "mean_absolute_difference_as_percent_of_the_mean_size": 0.0, "mean_absolute_difference_in_changes_between_members_as_percent_of_their_mean_size": 15.6}, "PBEsol against r²SCAN": {"on_each_member's_sign": {"agree": 5, "disagree": 0}, "on_each_pair's_order": {"agree": 6, "disagree": 0, "too_close_to_tell": 4}, "mean_difference": -0.064, "mean_absolute_difference_as_percent_of_the_mean_size": 0.0, "mean_absolute_difference_in_changes_between_members_as_percent_of_their_mean_size": 14.1}}}, {"quantity": "shift from free H2S's S bonded to 2 H, in eV", "methods_and_checks": ["Plane-wave PAW DFT in VASP 6.6.1, as the difference of total energies with and without a core hole, corrected on a surface for the hole's periodic images. Each functional takes the same structure, which r²SCAN+rVV10 in our DFT code relaxed, mostly from a learned potential's proposal. Each element's binding energies are tied to one measured line, so the functionals' agreement on their size shows little, and it's their changes between members that test them. The runs have a frozen core, and on our test molecules r²SCAN's 2p shifts of Al, Si, P and S were on average 6 to 7% larger than all-electron PySCF's, by up to 0.6 eV, and some metals' were off by as large a share or more. A small shift whose initial- and final-state parts nearly cancel can be off by a larger one. A member with unlike atoms of an element gives the sort that its note names. Unless the quantity names an element, that atom can be of another element from one member to the next, as the one that binds comes first. Outside metals each face has its own zero, its vacuum level, so a change of binding energy between faces includes that of their potentials, and spectra wouldn't show it as it stands. Members can differ in their site and coverage, and their own records have the known errors."], "members": [{"member": "bare C54-TiSi₂(001)", "note": "2p3/2 of S in H2S, bonded to 2 H, and to Ti of the surface; counted from free H2S's S bonded to 2 H; its sort is unchecked against measurements", "r²SCAN": -2.1, "RPBE": -2.31, "PBEsol": -2.13}, {"member": "bare CoSi₂(111), ending in a Si–Co–Si trilayer", "note": "2p3/2 of S in H2S, bonded to 2 H, and to Co of the surface; counted from free H2S's S bonded to 2 H; its sort is unchecked against measurements", "r²SCAN": -1.04, "RPBE": -1.29, "PBEsol": -1.15}, {"member": "bare NiSi(010), in the setting Pnma, whose b is the shortest axis", "note": "2p3/2 of S in H2S, bonded to 2 H, and to 2 Ni of the surface; counted from free H2S's S bonded to 2 H; its sort is unchecked against measurements", "r²SCAN": -1.1, "RPBE": -1.35, "PBEsol": -1.15}, {"member": "bare NiAl(110)", "note": "2p3/2 of S in H2S, bonded to 2 H, and to Ni of the surface; counted from free H2S's S bonded to 2 H; its sort is unchecked against measurements", "r²SCAN": -1.36, "RPBE": -1.63, "PBEsol": -1.45}, {"member": "bare RuAl(110)", "note": "2p3/2 of S in H2S, bonded to 2 H, and to 2 Ru of the surface; counted from free H2S's S bonded to 2 H; its sort is unchecked against measurements", "r²SCAN": -1.16, "RPBE": -1.39, "PBEsol": -1.17}], "agreement": {"margin": 0.1, "all methods": {"on_each_member's_sign": {"agree": 5, "disagree": 0}, "on_each_pair's_order": {"agree": 7, "disagree": 0, "too_close_to_tell": 3}}, "RPBE against r²SCAN": {"on_each_member's_sign": {"agree": 5, "disagree": 0}, "on_each_pair's_order": {"agree": 7, "disagree": 0, "too_close_to_tell": 3}, "mean_difference": -0.242, "mean_absolute_difference_as_percent_of_the_mean_size": 17.9, "mean_absolute_difference_in_changes_between_members_as_percent_of_their_mean_size": 5.9}, "PBEsol against r²SCAN": {"on_each_member's_sign": {"agree": 5, "disagree": 0}, "on_each_pair's_order": {"agree": 7, "disagree": 0, "too_close_to_tell": 3}, "mean_difference": -0.058, "mean_absolute_difference_as_percent_of_the_mean_size": 4.3, "mean_absolute_difference_in_changes_between_members_as_percent_of_their_mean_size": 10.9}}}, {"quantity": "shift from the substrate's own line, of a surface atom that the species has changed, in eV", "methods_and_checks": ["Plane-wave PAW DFT in VASP 6.6.1, as the difference of total energies with and without a core hole, corrected on a surface for the hole's periodic images. Each functional takes the same structure, which r²SCAN+rVV10 in our DFT code relaxed, mostly from a learned potential's proposal. Each element's binding energies are tied to one measured line, so the functionals' agreement on their size shows little, and it's their changes between members that test them. The runs have a frozen core, and on our test molecules r²SCAN's 2p shifts of Al, Si, P and S were on average 6 to 7% larger than all-electron PySCF's, by up to 0.6 eV, and some metals' were off by as large a share or more. A small shift whose initial- and final-state parts nearly cancel can be off by a larger one. A member with unlike atoms of an element gives the sort that its note names. Unless the quantity names an element, that atom can be of another element from one member to the next, as the one that binds comes first. Outside metals each face has its own zero, its vacuum level, so a change of binding energy between faces includes that of their potentials, and spectra wouldn't show it as it stands. Members can differ in their site and coverage, and their own records have the known errors."], "members": [{"member": "bare C54-TiSi₂(001)", "note": "2p3/2 of surface Ti bonded to 8 Si, and to S of the species; its sort is unchecked against measurements", "r²SCAN": 0.5, "RPBE": 0.46, "PBEsol": 0.46}, {"member": "bare CoSi₂(111), ending in a Si–Co–Si trilayer", "note": "2p3/2 of surface Co bonded to 7 Si, and to S of the species; its sort is unchecked against measurements", "r²SCAN": -0.15, "RPBE": -0.16, "PBEsol": -0.14}, {"member": "bare NiSi(010), in the setting Pnma, whose b is the shortest axis", "note": "2p3/2 of surface Ni bonded to 4 Si, and to S of the species; its sort is unchecked against measurements", "r²SCAN": -0.78, "RPBE": -0.74, "PBEsol": -0.73}, {"member": "bare NiAl(110)", "note": "2p3/2 of surface Ni bonded to 6 Al and 4 Ni, and to S of the species; its sort is unchecked against measurements", "r²SCAN": -0.09, "RPBE": -0.11, "PBEsol": -0.11}, {"member": "bare RuAl(110)", "note": "3d5/2 of surface Ru bonded to 6 Al and 4 Ru, and to S of the species; its sort is unchecked against measurements", "r²SCAN": 0.18, "RPBE": 0.16, "PBEsol": 0.15}], "agreement": {"margin": 0.1, "all methods": {"on_each_member's_sign": {"agree": 4, "disagree": 0, "too_close_to_tell": 1}, "on_each_pair's_order": {"agree": 9, "disagree": 0, "too_close_to_tell": 1}}, "RPBE against r²SCAN": {"on_each_member's_sign": {"agree": 4, "disagree": 0, "too_close_to_tell": 1}, "on_each_pair's_order": {"agree": 9, "disagree": 0, "too_close_to_tell": 1}, "mean_difference": -0.01, "mean_absolute_difference_as_percent_of_the_mean_size": 7.6, "mean_absolute_difference_in_changes_between_members_as_percent_of_their_mean_size": 5.9}, "PBEsol against r²SCAN": {"on_each_member's_sign": {"agree": 4, "disagree": 0, "too_close_to_tell": 1}, "on_each_pair's_order": {"agree": 9, "disagree": 0, "too_close_to_tell": 1}, "mean_difference": -0.006, "mean_absolute_difference_as_percent_of_the_mean_size": 8.8, "mean_absolute_difference_in_changes_between_members_as_percent_of_their_mean_size": 7.6}}}]}